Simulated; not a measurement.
{"formula": "NiAlIO6", "space_group": "P4_2nm", "property": "refractive index and optical absorption", "method": {"name": "r²SCAN by independent particles, moved to HSE06's gap, without excitons, local fields, phonons or spin–orbit coupling", "program": "dft", "known_error": "We have no test on magnets, and in our tests on 54 other crystals with direct gaps over 1.2 eV, it missed the refractive index measured below the gap by 3% on average."}, "notes": ["The onsets share the error of HSE06's gap. In our tests on 44 magnetic insulators of 3d metals, HSE06 missed the measured gap, mostly an edge of absorption, by 0.7 eV on average, and was usually too wide.", "The remaining notes are on the crystal's structure and ground state.", "r²SCAN can choose the wrong magnetic order, or give one to a crystal that really has none."], "caution": "Some of these results are doubtful; see the notes after them.", "values": {"refractive_index_at_long_wavelengths": 2.01, "electronic_permittivity": 4.03, "refractive_index_at_589_nm": 2.06, "refractive_index_at_589_nm_by_polarisation": {"across c": 2.04, "along c": 2.12}, "birefringence_at_long_wavelengths": 0.085, "birefringence_at_589_nm": 0.081, "abbe_number": 23, "onset_of_direct_absorption_at_1_per_μm_eV": 3.58, "onset_above_band_gap_eV": 0.54, "onset_of_direct_absorption_at_10_per_μm_eV": 3.97, "direct_absorption_at_589_nm_per_μm": 0, "efficiency_of_an_ideal_solar_cell_0.5_μm_thick_by_direct_absorption_percent": 1.1}, "structure": {"cell": {"a": 4.525, "c": 8.83}, "sites": [["Ni", "2a", 0, 0, 0], ["Al", "2a", 0, 0, 0.328], ["I", "2a", 0, 0, 0.6648], ["O", "4c", 0.1864, 0.1864, 0.4986], ["O", "4c", 0.1996, 0.1996, 0.8215], ["O", "4c", 0.2039, 0.2039, 0.1725]], "relaxed_in": "r²SCAN", "starting_structure": "a calculated one from the Alexandria database"}, "ground_state": {"method": "r²SCAN", "program": "dft", "energy_above_hull_meV_per_atom": 0, "magnetic_order": "antiferromagnetic"}, "notes_on_the_results": {"notes": ["Every transition is moved up by 1.60 eV, which makes the least direct gap 3.07 eV, as in HSE06. That is also its band gap, to within 0.02 eV.", "The transition across r²SCAN's least direct gap is forbidden or nearly so: its Kane energy 2|p|²/m is under 0.01 eV. The first transition at that point whose mean Kane energy is 1 eV or more lies 1.46 eV higher.", "Direct absorption that is under 1 per μm, but can still matter in a thick piece, begins at the least direct gap of 3.07 eV.", "Some polarisation reaches 1 per μm at 3.55 eV, and at 3.69 eV all of them do, a spread of 0.14 eV. By axis, it is first reached at 3.55 eV across c and 3.69 eV along c.", "Up to 10 eV, the mean ε₂, smoothed by 0.1 eV, has peaks of 2.5 at 4.3 eV, 2.0 at 5.7 eV and 3.3 at 8.2 eV.", "Sunlight (AM1.5G) offers 1.6 mA/cm² above the band gap of 3.05 eV, of which a film 500 nm thick on a mirror, with no reflection at its front, absorbs 0.4. With only the radiative loss of a perfect absorber with that gap, a film's efficiency would be 1.1%. That is as uncertain as the absorption near the edge.", "The shift exceeds the gap that it corrects, so the strength of the absorption near the edge is uncertain. Where that absorption is strong, the index is uncertain too, even at long wavelengths. In a magnet one shift for all transitions is crude, and those within an ion's own shell, which colour many such crystals, are missing. If p, d or f levels of I form a band edge, spin–orbit coupling mixes them, which can brighten a weak or forbidden transition, though not one that parity forbids, and can shrink the spread between polarisations.", "The order of its spins splits polarisations that the given structure makes alike, so the spread of the onsets is unsure, and the birefringence may owe something to that order.", "The remaining notes are on the crystal's structure and ground state.", "Without a U, the gap in r²SCAN of a compound with moments on an open d shell can be several times too narrow."]}, "run_times": {"this_property": ["HSE06 single point with band energies (36 atoms, 45 k-points, bands at 7 k-points, spin-polarised): 2.1 min on 32 vCPUs (Intel Xeon).", "r²SCAN single point with independent-particle optics (36 atoms, 96 k-points, 256 bands, k·p interpolation between the k-points, spin-polarised): 2.0 min on 16 vCPUs (AMD EPYC).", "r²SCAN single point with independent-particle optics (36 atoms, 96 k-points, 1 k-point for the optics, 64 empty bands, spin-polarised): 2.7 min on 16 vCPUs (Intel Xeon).", "Together these used 2.4 vCPU-hours."]}}